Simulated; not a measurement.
{"formula": "VMnFeSi", "space_group": "F-43m", "property": "surface energy and work function", "of": {"face": "(1 1 1)", "terminations": ["V, with Fe at 0.81 Å beneath it as cut", "Mn, with Si at 0.80 Å beneath it as cut"]}, "method": {"name": "r²SCAN on a slab", "program": "dft", "known_error": "In our r²SCAN tests, work functions were 0.2 eV too low on average and up to 0.7 (37 faces of 16 crystals), and five elements' mean surface energies within 21% of measurement; compounds' are untested."}, "notes": ["The slab has no spin, so any moment that Mn or Fe would take up at the face is left out.", "The surface stress is rough: in our test on one face of a metal, it went from 0.8 to 1.9 N/m with the mesh and the thickness.", "The cut breaks 22.2 Mn–Fe (2.79 Å), 22.2 V–Mn (2.42 Å), 22.2 V–Si (2.79 Å), 7.4 Fe–Si (2.42 Å), 7.4 Mn–Si (2.42 Å) and 7.4 V–Fe (2.42 Å) bonds per nm², for the two new faces together.", "The slab's two sides differ, so its energy and stress are their means, and any pair of numbers is in the order of the terminations.", "The slab is bare and stoichiometric. A learned potential (PET-OMat) chose its cut and starting positions, from which r²SCAN relaxed it, with its middle held. A reconstruction may have been missed, and no other thickness was tried."], "caution": "The crystal's structure or ground state is in some doubt; see the notes after the results.", "values": {"mean_surface_energy_J_per_m2": 3.59, "work_function_eV": [3.84, 3.6], "mean_tensile_surface_stress_averaged_over_directions_N_per_m": 2.6, "outer_atoms_move_out_from_slab_middle_A": [{"V": -0.15}, {"Mn": -0.17}]}, "structure": {"cell": {"a": 5.581}, "sites": [["V", "4a", 0, 0, 0], ["Mn", "4c", 0.25, 0.25, 0.25], ["Fe", "4d", 0.75, 0.75, 0.75], ["Si", "4b", 0.5, 0.5, 0.5]], "relaxed_in": "r²SCAN", "starting_structure": "a calculated one from the Open Quantum Materials Database", "slab": {"atoms": 20, "thickness_A": 16.1, "surface_cell": {"a": 3.95, "b": 3.95, "gamma": 120.0}}}, "ground_state": {"method": "r²SCAN", "program": "dft", "energy_above_hull_meV_per_atom": 0, "magnetic_order": "none"}, "notes_on_the_results": {"notes": ["The remaining notes are on the crystal's structure and ground state.", "The ground state's bands, in r²SCAN, touch or overlap only slightly, and that functional can close a real gap."]}, "run_times": {"this_property": ["The learned potential PET-OMat, first guess at the structure, which DFT may not use (4 atoms): 9 s on 4 vCPUs (AMD EPYC).", "The learned potential PET-OMat, screening and relaxations of candidate slabs, 3 runs (at most 112 atoms): from 21 s (1 face) to 39 s (7 faces) on 16 vCPUs (Intel Xeon), summing to 86 s.", "r²SCAN relaxation in a fixed cell, 3 runs (cell with vacuum): from 21 s (20 atoms, 100 k-points, 6 steps) to 79 s (24 atoms, 100 k-points, 6 steps) on 16 vCPUs, summing to 2.0 min.", "r²SCAN single point, 3 runs (cell with vacuum): from 25 s (20 atoms, 196 k-points) to 70 s (28 atoms, 140 k-points) on 16 vCPUs, summing to 2.1 min.", "r²SCAN single point, 3 runs (4 atoms): from 31 s (4,116 k-points) to 60 s (4,620 k-points) on 4 vCPUs (AMD EPYC), summing to 2.1 min.", "Together these used 98 vCPU-minutes.", "These runs were for 3 cuts of its faces together."]}}